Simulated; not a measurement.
{"formula": "C2H10MoN2O10S2", "space_group": "C2/c", "property": "relaxed structure and formation energy", "method": {"name": "r²SCAN+U+rVV10 (U = 2.7 eV on Mo)", "program": "dft", "known_error": "On molecular and organic crystals with hydrogen in our tests, none with a Hubbard U, it put 14 formation energies 0.1 eV per atom below their measured enthalpies, and made volumes 5% too small, on average. Its competing phases and elements may have used any of our builds. Put on one zero, their energies agreed within 0.13 meV per atom in nine of ten, but about one magnetic run in fifty ended in another state."}, "notes": ["The hull is built from a list of measured and predicted phases of these elements, in the same method. Most of those were relaxed by a learned potential and then loosely by DFT, which in a few left the potential's cell as it was.", "The energies of the metals with a U, and of O₂, F₂ and Cl₂, each have a shift that is fitted to measured formation enthalpies.", "The formation energy leaves out zero-point energy, which matters with so much hydrogen, and in our tests those of compounds rich in N–H bonds lay 0.06 to 0.19 eV per atom below their measured enthalpies.", "An organic compound can lie far above the hull and still keep, since its bonds change only over high barriers.", "The groups are judged by their atoms' distances, and leave out bonds to metals.", "A label such as H1 counts that element's sites, in the structure's order.", "Our list of phases has no other structure of this formula, so none was compared.", "In our tests on oxides, the gap in r²SCAN with a U missed measured ones by 0.5 eV on average, and was about as often too wide as too narrow."], "values": {"formation_energy_eV_per_atom": -1.006, "energy_above_hull_meV_per_atom": 103, "band_gap_eV": 3.29, "gap_is_direct": true, "least_direct_gap_eV": 3.29, "density_g_per_cm3": 2.61, "volume_Å3_per_atom": 8.99, "magnetic_order": "none", "covalent_groups_of_non_metals_per_formula_unit": {"C2H10N2": 1, "SO4": 2}, "dimensions_of_bonding": 1, "is_polar": false, "nearest_neighbours_Å": {"N–H": 1.03, "H–C": 1.09, "S–O": 1.44, "Mo–O": 1.7}, "neighbours": {"N": "3 H (2 at 1.03 and 1 at 1.04 Å) and 1 C at 1.49 Å", "H1": "1 N at 1.03 Å, facing 1 O at 2.01 Å (N–H···O 159°)", "H2 and H5": "1 N at 1.03 to 1.04 Å, facing 1 O at 1.80 to 1.83 Å (N–H···O 153 to 175°)", "H3 and H4": "1 C at 1.09 Å", "Mo": "6 O (2 at 1.70, 2 at 2.02 and 2 at 2.19 Å, the nearest two 105° apart) [MoO₆ octahedron, uneven bonds, angles 73 to 105°]", "C": "2 H at 1.09 Å (111° apart), 1 N at 1.49 Å and 1 C at 1.52 Å (N–C–C 110°)", "S": "4 O at 1.44 to 1.53 Å", "O1": "1 Mo at 1.70 Å", "O2 and O4": "1 S at 1.49 to 1.53 Å and 1 Mo at 2.02 to 2.19 Å (S–O–Mo 125 to 132°)", "O3 and O5": "1 S at 1.44 to 1.46 Å"}, "lowest_mixture_of_other_formulas": [{"formula": "(NH4)2SO4", "space_group": "Pna2_1", "share_of_atoms": 0.37, "formation_energy_eV_per_atom": -0.934, "structure_is_from": "the Materials Project"}, {"formula": "NH4HCO3", "space_group": "Pccn", "share_of_atoms": 0.247, "formation_energy_eV_per_atom": -0.981, "structure_is_from": "the Materials Project"}, {"formula": "CO2", "space_group": "Pa-3", "share_of_atoms": 0.148, "formation_energy_eV_per_atom": -1.419, "structure_is_from": "the Materials Project"}, {"formula": "MoO2", "space_group": "P4_2/mnm", "share_of_atoms": 0.111, "formation_energy_eV_per_atom": -2.067, "structure_is_from": "the Materials Project"}, {"formula": "H2O", "space_group": "R-3", "share_of_atoms": 0.074, "formation_energy_eV_per_atom": -1.085, "structure_is_from": "the Materials Project"}, {"formula": "S", "share_of_atoms": 0.049}], "energy_above_that_mixture_meV_per_atom": 103}, "measured": ["Measured at an unlisted temperature: a = 9.931 Å, b = 13.674 Å, c = 8.731 Å and β = 120.58° (Sun et al., Acta Crystallographica E, 2003; COD 2202770). The relaxed volume is 4.9% smaller. In the measured cell, the relaxed fractional coordinates put every atom but H within 0.15 Å of its measured place, and every H within 0.35 Å. A measured place of H is often rough, above all where it was found with X-rays, which hardly see H and put it too near the atom that it is bonded to.", "Measured: volume 9.45 Å³/atom (293 K, diffraction)."], "structure": {"cell": {"a": 9.665, "b": 13.469, "c": 8.652, "beta": 120.43}, "sites": [["N", "8f", 0.0517, 0.1827, 0.0673], ["H", "8f", 0.0157, 0.1913, 0.5696], ["H", "8f", 0.0977, 0.1115, 0.0942], ["H", "8f", 0.1129, 0.2672, 0.3992], ["H", "8f", 0.1371, 0.1352, 0.3988], ["H", "8f", 0.1453, 0.2333, 0.1148], ["Mo", "4e", 0, 0.5553, 0.25], ["C", "8f", 0.0511, 0.1964, 0.3518], ["S", "8f", 0.2503, 0.4261, 0.1776], ["O", "8f", 0.0864, 0.3679, 0.6677], ["O", "8f", 0.1073, 0.4244, 0.2009], ["O", "8f", 0.122, 0.0124, 0.6909], ["O", "8f", 0.1947, 0.4712, 0.9925], ["O", "8f", 0.1986, 0.1763, 0.8219]], "relaxed_in": "r²SCAN+U+rVV10 (U = 2.7 eV on Mo)", "before_relaxation": {"source": "a measured one from the Crystallography Open Database", "space_group": "C2/c", "cell": {"a": 9.931, "b": 13.674, "c": 8.731, "beta": 120.58}, "sites": [["N", "8f", 0.049, 0.1786, 0.068], ["H", "8f", 0.0024, 0.1879, 0.5384], ["H", "8f", 0.0838, 0.1206, 0.0815], ["H", "8f", 0.1056, 0.2516, 0.3918], ["H", "8f", 0.1096, 0.1311, 0.3893], ["H", "8f", 0.1148, 0.2175, 0.1057], ["Mo", "4e", 0, 0.5577, 0.25], ["C", "8f", 0.0503, 0.1923, 0.3512], ["S", "8f", 0.2415, 0.4262, 0.1745], ["O", "8f", 0.0857, 0.3654, 0.6724], ["O", "8f", 0.102, 0.4293, 0.1961], ["O", "8f", 0.1325, 0.0136, 0.6978], ["O", "8f", 0.1908, 0.4677, 0.9911], ["O", "8f", 0.212, 0.1754, 0.8193]]}}, "notes_on_the_results": {"notes": ["DFT reaches this structure both by itself and after a learned potential has taken the relaxation's first steps. No distortion of lower symmetry was looked for, except any that an order of spins or orbitals brings, so the crystal may be unstable against one.", "Through its 6 O, Mo shares corners with 4 S. Through its 4 O, S shares corners with 2 Mo. That count leaves out N and C.", "The strongest bonds, judged by their lengths, form chains and separate C₂H₁₀N₂ groups, and the shortest contact between those is H–O at 1.80 Å. Between atoms other than H it is N–O at 2.79 Å.", "The formation energy is relative to N₂ molecules, H₂ molecules, Mo's fitted energy, graphite, orthorhombic S₈ and O₂'s fitted energy.", "The relaxed crystal is itself among the listed phases, and the Materials Project or the COD lists a sample in its space group.", "No moments survive from a start with parallel spins.", "Occupations of the d shells' natural orbitals, out of 1 for each spin, with U = 2.7 eV on Mo: Mo, 0.43, 0.41, 0.39, 0.37, 0.34 in both spins.", "The band gap is direct, at the zone-boundary point k = (0, 1, 0). The conduction bands are as low at a point near k = (0.29, 1, −0.01), to within 0.01 eV. Here k is in the reciprocal axes of the conventional cell."]}, "run_times": {"relaxation_and_ground_state": ["The learned potential PET-MAD, first guess at the structure, which DFT may not use (54 atoms): 20 s on 4 vCPUs (AMD EPYC).", "r²SCAN+U+rVV10 single point, 2 runs (54 atoms, 3×3×3 k-mesh, spin-polarised): 7 to 32 s each on 16 vCPUs.", "r²SCAN+U+rVV10 relaxation, 3 runs (54 atoms): from 18 s (3×3×3 k-mesh, 12 steps) to 31 s (16 k-points, 11 steps) on 16 vCPUs, summing to 78 s.", "r²SCAN+U+rVV10 single point with band energies, 3 runs (54 atoms, 84 k-points): from 13 s (bands at 29 k-points) to 84 s (bands at 22 k-points) on 16 vCPUs, summing to 1.9 min.", "Together these used 63 vCPU-minutes."]}}